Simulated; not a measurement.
{"formula": "SrCa(CO3)2", "space_group": "Pmc2_1", "property": "point defect", "of": {"defect": "Li on Ca's site"}, "method": {"name": "HSE06 supercell at one k-point, with the atoms held where r²SCAN left them after a search in PBEsol, and corrected for its size", "program": "VASP 6.6.1, with our DFT code for the band gap and the permittivities, and pydefect 0.10.1 for the correction", "known_error": "Only two deep acceptors' levels were checked, which were 0.06 and 0.13 eV deeper than measured; it binds localised holes less deeply than our study in r²SCAN, by up to 2 eV in the widest gaps."}, "notes": ["Charges from +1 to −1 were calculated, in a supercell of 80 atoms whose images lie 10.5 Å apart. There, at one mean-value k-point, away from Γ, VASP relaxed eight defect structures with PBEsol, and then, with r²SCAN, the best at each charge that the defect held. A relaxation stops, often at its first step in the second functional, once it is predicted to gain under 4 meV more in the first or 8 meV in the second, and that gain is counted. One that runs out of steps may have up to 50 meV left. The size correction (after Kumagai and Oba) uses a static permittivity of 6.3 to 9.4 by axis.", "Only the nearest neighbours are listed, so longer bonds may be left out.", "The remaining notes are on the crystal's structure and ground state.", "The gap in r²SCAN is typically 20 to 30% too narrow, by our tests."], "caution": "Some of these results are doubtful; see the notes after them.", "values": {"host_band_gap_eV": 6.79, "stable_charges": [0, -1], "further_charges_may_be_stable": true, "transition_levels": [{"charges": "0/-1", "above_valence_band_eV": 0.75, "below_conduction_band_eV": 6.04}]}, "structure": {"cell": {"a": 5.246, "b": 6.393, "c": 7.343}, "sites": [["Sr", "2a", 0, 0.1115, 0], ["Ca", "2b", 0.5, 0.4823, 0.2947], ["C", "2a", 0, 0.4139, 0.5835], ["C", "2b", 0.5, 0.0383, 0.3222], ["O", "2a", 0, 0.2436, 0.6702], ["O", "2b", 0.5, 0.1504, 0.881], ["O", "4c", 0.211, 0.4923, 0.041], ["O", "4c", 0.2884, 0.1372, 0.2967]], "relaxed_in": "r²SCAN", "starting_structure": "a calculated one from the Materials Project"}, "ground_state": {"method": "r²SCAN", "program": "our DFT code", "energy_above_hull_meV_per_atom": 3, "magnetic_order": "none"}, "notes_on_the_results": {"notes": ["VASP then ran HSE06 on two of the defect's structures and on the perfect cell, with the atoms held. Those are the states that were stable in r²SCAN or might become so, and the hybrid hasn't tested any other charge. The valence-band top is the perfect cell's highest level, moved by r²SCAN's step from its k-point to the true top, and the gap of 6.8 eV is HSE06's by our DFT code.", "As the Fermi level rises through the gap, the defect's charge goes from 0 to −1. (0/−1) lies 0.75 eV above the valence-band top and 6.04 eV below the conduction-band bottom. No positive state was found to be stable in the gap (but no starting structure put a second hole into the first one's distortion).", "Counting from the valence-band top, the study from r²SCAN's energies, in the same gap, has (0/−1) at 1.84 eV. That study's energy at a charge of 0 isn't plain r²SCAN's, whose self-interaction tends to spread a carrier. The trapped hole's energy is taken from its orbital, as calculated in the same structure without that carrier.", "At a charge of −1, it has 6 O at 2.13 to 2.46 Å and 1 C at 2.46 Å, where Ca had 7 O at 2.37 to 2.47 Å and 1 C at 2.85 Å (of which 1 O is now 3.14 Å away), and lies 0.4 Å off the site. At a charge of 0, with one unpaired electron and 90% of the atoms' spin on three O, it has 5 O at 1.98 to 2.45 Å, where Ca had 7 O at 2.37 to 2.47 Å and 1 C at 2.85 Å (of which 1 C is now 3.34 Å away and 2 O are now 2.94 Å away), and lies 0.5 Å off the site.", "With self-interaction taken out, the study in r²SCAN traps a hole 1.84 eV from the valence-band top, at a charge of 0. Methods can differ by half an eV or more on such a carrier, even on one structure.", "HSE06 often makes so wide a gap too narrow, by a few tenths of an eV or, in the widest, by over 2 eV, so levels may lie further from one edge or both than is given, and one just inside the true gap may be missed."]}, "run_times": {"this_property": ["Our DFT code, r²SCAN single point (20 atoms, 54 k-points): 20 s on 4 vCPUs (AMD EPYC).", "Our DFT code, HSE06 single point with band energies (20 atoms, 24 k-points, bands at 2 k-points): 55 s on 16 vCPUs (AMD EPYC).", "Our DFT code, r²SCAN single point with band energies (20 atoms, 72 k-points, bands at 4 k-points): 20 s on 4 vCPUs (AMD EPYC).", "Our DFT code, r²SCAN DFPT Γ-point phonons, permittivity and Born charges with their ground state (20 atoms, 54 k-points, further k-points of its own for the field's response): 51 s on 16 vCPUs (AMD EPYC).", "pydefect, finite-size charge corrections, 18 runs: 2 to 4 s each on 4 vCPUs, summing to 50 s.", "Its runs, timed or not, include those on the perfect crystal, and the semilocal search for the defect's structures."]}}